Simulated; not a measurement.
{"formula": "SrBi2Ta2O9", "space_group": "Cmc2_1", "property": "point defect", "of": {"defect": "Sr vacancy"}, "method": {"name": "r²SCAN supercell at one k-point, searched from several starting structures in PBEsol, corrected for its size, and set against HSE06's band edges, with the energies of the states that are stable or nearly so from a larger supercell of 252 atoms", "program": "VASP 6.6.1, with our DFT code for the band edges and the permittivity, and pydefect 0.10.1 for the correction", "known_error": "This sort of defect wasn't checked systematically, but donors' levels deeper than 0.1 eV were 0.4 eV from measured ones on average, and anion vacancies' 0.6 eV, and localised holes were up to 0.8 eV too deep; formation energies were 0.5 eV off for Schottky and Frenkel pairs, nearly all in halides, and a like calculation of neutral oxygen vacancies was 0.8 eV off; those tests had no larger supercell."}, "notes": ["Charges from +4 to −2 were calculated, in a supercell of 112 atoms whose images lie 11.1 Å apart. There, at one mean-value k-point, away from Γ, VASP relaxed 60 defect structures with PBEsol, and then, with r²SCAN, the best at each charge that the defect held. A relaxation stops, often at its first step in the second functional, once it is predicted to gain under 4 meV more in the first or 8 meV in the second, and that gain is counted. One that runs out of steps may have up to 50 meV left. The size correction (after Kumagai and Oba) uses a static permittivity of 66 to 86 by axis.", "At a charge of 0 or above, the vacancy's holes can bond the anions around it in many ways. So further starting structures brought those anions together, or moved one towards the empty site. The most promising new structures, if any, were also relaxed in r²SCAN, and count where it finds them clearly lower. A still lower one isn't ruled out.", "In such a compound of Bi and Ta, HSE06's gap may be too wide as well as too narrow, and the levels' depths err with it. The edges' error also passes into the formation energies of charged states, and of those with a shallow or localised carrier."], "caution": "Some of these results are doubtful; see the notes after them.", "structure": {"cell": {"a": 25.136, "b": 5.553, "c": 5.558}, "sites": [["Sr", "4a", 0, 0.2479, 0], ["Bi", "8b", 0.1999, 0.2819, 0.0865], ["Ta", "8b", 0.0833, 0.2521, 0.4971], ["O", "4a", 0, 0.2068, 0.4828], ["O", "8b", 0.0675, 0.491, 0.7453], ["O", "8b", 0.0836, 0.0132, 0.2252], ["O", "8b", 0.1567, 0.317, 0.4772], ["O", "8b", 0.2502, 0.0203, 0.2954]], "relaxed_in": "r²SCAN", "starting_structure": "a measured one from the Crystallography Open Database"}, "values": {"host_band_gap_eV": 3.75, "stable_charges": [0, -1, -2], "further_charges_may_be_stable": true, "transition_levels": [{"charges": "0/-1", "above_valence_band_eV": null, "below_conduction_band_eV": null}, {"charges": "-1/-2", "above_valence_band_eV": 0.92, "below_conduction_band_eV": 2.83, "kind": "hole localised at the defect"}], "formation_energy_with_fermi_level_at_valence_band_top_eV": {"0": null, "-1": 3.96, "-2": 4.88}, "formation_energy_with_fermi_level_in_mid_gap_eV": 1.13, "growth_for_these_energies": {"favours_the_defect": "most", "chemical_potentials_from_elements_at_0_K_eV": {"Sr": -6.2}, "in_equilibrium_with": ["O₂ gas at 1000 K and 1 bar", "solid BiTaO₄ from the Materials Project"]}, "opposite_growth": {"chemical_potentials_from_elements_at_0_K_eV": {"Sr": -4.5}, "in_equilibrium_with": ["elemental Bi", "solid Sr₂Ta₂O₇ from the Materials Project", "solid Bi₂O₃ from the Materials Project"], "adds_to_formation_energy_eV": 1.7}, "unpaired_electrons": {"-1": 1, "-2": 0}, "capture_of_a_carrier": {"charge_before": -1, "captures": "electron", "zero_phonon_line_eV": 2.83, "relaxation_energy_eV": 1.3, "mean_phonon_energy_meV": 52, "huang_rhys_factor": 24.8, "classical_barrier_to_nonradiative_capture_eV": 0.45, "emission_peak_if_radiative_eV": 1.53, "emission_width_at_300_K_eV": 0.7}}, "ground_state": {"method": "r²SCAN", "program": "our DFT code", "energy_above_hull_meV_per_atom": 0, "magnetic_order": "none"}, "notes_on_the_results": {"notes": ["Aligned by the mean electrostatic potential, HSE06's valence-band top lies 0.57 eV below r²SCAN's, and its conduction-band bottom 0.24 eV above r²SCAN's, whose gap is 2.93 eV with the supercell's settings. These values leave out spin–orbit coupling, which narrows the ground state's gap by 0.02 eV. Unless it is said below, a deep level stays put while those edges move, so its depth changes by that edge's shift.", "With r²SCAN, VASP also relaxed the states that are stable or nearly so in a larger supercell, of 252 atoms whose images lie 15.1 Å apart, and corrected them likewise. That changed their energies by −0.03 eV at −1 with the hole trapped and −0.05 eV at −2. The results include those changes, while the structures, the relaxation that follows a capture and any other state's energy are the first cell's. Counting from the valence-band top, the first cell alone gave (0/−1) not settled; (−1/−2) at 0.94 eV.", "The level (0/−1) isn't given: a further hole may well be held like the one before it, but this method can't show how deeply. At the level (−1/−2) the hole is localised on a single O (one with 3 Sr and 2 Ta neighbours). Its energy is taken from the orbital that it empties, in the distorted cell with that orbital filled, since r²SCAN would spread it out, and moves with the valence-band top from r²SCAN to HSE06. It isn't known whether the defect can turn positive.", "At a charge of −2, its 12 nearest O (at first 2.53 to 3.03 Å away) move about 0.05 Å outwards. At a charge of −1 the defect has the localised hole. 78% of its orbital is on one O. The O's 2 bonds to Ta, of 2.06 Å, lengthen by 0.18 Å, and its 3 bonds to Sr, of 2.67 to 2.93 Å, change by between −0.08 and +0.12 Å.", "At a charge of −1 the defect can capture an electron from the conduction-band bottom, which frees 2.83 eV. The atoms then move, by 4.7 amu^½ Å in mass-weighted distance, and give 1.30 eV to phonons, so the emission peaks at 1.53 eV. Of that relaxation, 0.28 eV is the correction for the cell's size, mostly for the ions' polarisation beyond it. The motion and its forces are only those within the cell. By the forces that set off that motion, the phonons' mean energy is 52 meV, and so the Huang–Rhys factor is 25. That makes the band 0.61 eV wide at half its height in the cold, and 0.70 eV at 300 K. The two states' parabolas cross 0.45 eV up, which is the classical barrier to capture without light. Any error in HSE06's gap passes into these energies. Stiff modes rule the phonons' mean energy, so the Huang–Rhys factor is a lower bound. In our tests in GaN, this method's emission peaks were 0.15 to 0.9 eV too low.", "These further numbers aren't settled. States at a charge of +4, +3 and 0 aren't counted, since this method can't put a further, loosely held hole on the same footing as the trapped first one. If they are counted, then by r²SCAN's own states, at +4, +3, +2, +1, 0 and −2, without the trapped one, (+4/+3) lies 0.46 eV above the valence-band top, (+3/0) lies 0.67 eV above the valence-band top and (0/−2) lies 0.71 eV above the valence-band top.", "With the Fermi level at the valence-band top, Bi on Sr's site and a distant vacancy of Bi together cost 5.3 eV less, so there this vacancy may turn into such a pair. By this method a hole also traps itself in the perfect crystal, by 0.62 eV, so no more than the rest of its depth binds it to the defect.", "These numbers aren't settled, and are only for information. With the Fermi level at the valence-band top, the formation energy came out at 3.95 eV or less at a charge of 0. A bound isn't a run's energy, but that of the next charge with a weakly bound carrier added.", "O₂ is taken as no richer than at 1000 K and 1 bar, and all else is at 0 K. With the Fermi level less than 1.31 eV below the conduction-band bottom its energy is below zero, so it would form until it had pushed the Fermi level back.", "The remaining notes are on the crystal's structure and ground state.", "Without spin–orbit coupling, a wide gap in r²SCAN of an oxide of Bi is typically within about 10% of the measured edge of absorption."]}, "run_times": {"this_property": ["Our DFT code, r²SCAN single point (28 atoms, 36 k-points): 13 s on 4 vCPUs (AMD EPYC).", "Our DFT code, HSE06 single point with band energies (28 atoms, 36 k-points, bands at 3 k-points): 3.7 min on 16 vCPUs (AMD EPYC).", "Our DFT code, r²SCAN single point with band energies (28 atoms, 72 k-points, bands at 4 k-points): 10 s on 16 vCPUs (AMD EPYC).", "Our DFT code, r²SCAN DFPT Γ-point phonons, permittivity and Born charges with their ground state (28 atoms, 48 k-points, further k-points of its own for the field's response): 2.9 min on 16 vCPUs (AMD EPYC).", "pydefect, finite-size charge corrections, 51 runs: 2 to 8 s each on 4 vCPUs, summing to 2.5 min.", "Its runs, timed or not, include those on the perfect crystal, and any on an element, but not those behind its hull of competing phases."]}}